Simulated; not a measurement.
{"title": "PH₂C(CH₃)₃(g) → PHC(CH₃)₃* + H*, at two bonded surface atoms (bare Ga and bare As) on GaAs(111)A-2×2", "sort": "dissociative adsorption", "process": "epitaxy on GaAs from the vapour, or its doping, pretreatment or contamination", "equation": "PH₂C(CH₃)₃(g) → PHC(CH₃)₃* + H*", "surface": "GaAs(111)A-2×2: one Ga vacancy in each 2×2 unit. It is clean. The site is two bonded surface atoms (Ga and As), which are bare. In the equation, * marks a group on the surface.", "molecules": ["tert-butylphosphine"], "series": [{"series": "dissociative adsorption, as the face changes (reaction: PH₂C(CH₃)₃(g) → PHC(CH₃)₃* + H*; crystal: GaAs; cover of the other sites: none)", "what_changes": "the face", "here": "(111)A-2×2, at two bonded surface atoms (bare Ga and bare As)"}, {"series": "dissociative adsorption, as the reaction changes (crystal: GaAs; face: (111)A-2×2; cover of the other sites: none; at two bonded surface atoms (bare Ga and bare As))", "what_changes": "the reaction", "here": "PH₂C(CH₃)₃(g) → PHC(CH₃)₃* + H*"}, {"series": "dissociative adsorption, as the crystal changes (reaction: PH₂C(CH₃)₃(g) → PHC(CH₃)₃* + H*; face: (111)A-2×2; cover of the other sites: none; site: two bonded surface atoms)", "what_changes": "the crystal", "here": "GaAs, at two bonded surface atoms (bare Ga and bare As)"}], "method": {"slab": "The slab has 8 atomic layers, and was built at the bulk's r²SCAN+rVV10 lattice constants. Its lowest two layers are held, as is the underside's ending of H on three dangling bonds in four. The top's reconstruction and cover were chosen, and weren't tested against others. For this record DFT relaxed all but the 33 held atoms of the slab's 102 (Ga₄₅As₄₈H₉), in a periodic cell of 13.83 by 13.83 Å at 60° (1.66 nm²) that is 30 Å high.", "dft": "Plane-wave PAW DFT in our DFT code, with a cutoff of 510 eV (around which the plane waves fade out), a 2×2 mesh of k-points shifted from Γ by 0.5 and 0.5 of a step, Gaussian smearing of 0.02 eV and a dipole correction. Each gas is one molecule in a box, at the same cutoff. Structures were converged on r²SCAN+rVV10's own forces, to 0.03 eV/Å unless a doubt says otherwise, by our optimiser, in which a learned potential only chooses the next point. Each energy is then a single point with a search for lower electronic states, magnetic ones included. The values in HSE06-D3(BJ), rev-vdW-DF2, RPBE and ωB97M-V are such single points on r²SCAN+rVV10's structures, and not those methods' own minima or saddles. RPBE has no dispersion term, so can put a state that dispersion binds, as it does a large adsorbed molecule, far too high.", "search": "Paths were searched with the potential PET-MAD (PET-MAD-S 1.6, learned from r²SCAN without spin), with D3(BJ) added. From 2 choices of reacting atoms it relaxed 112 poses with the bonds half made, tried to climb from 16 of them to saddles, and drove the bonds from 10 other starts, and found 20 paths, repeats included. The choices were of these sorts: PHC(CH₃)₃ goes to the Ga atom and H to the As atom; PHC(CH₃)₃ goes to the As atom and H to the Ga atom. 3 of the lowest paths were then tried in DFT. The record gives one that runs downhill from the gas if there is one, and otherwise the lowest, preferring those without side reactions. Each saddle has a negative curvature in DFT, and was followed down on both sides. A lower path, or another reaction altogether, may exist. Any barrier between the gas and the path's start wasn't searched for in DFT.", "zero_point_terms": "They are harmonic, from the vibrations of 10 atoms at and around the reacting bonds, with all the others held. Each is for r²SCAN+rVV10's own states, and needn't suit a method whose value is between others. None is given for a value whose free molecule isn't wholly among those atoms.", "warnings": "The optimiser's points go through the program's interface for dynamics, which can warn of a trajectory's energy whenever the search jumps to an unrelated structure. A real change of electronic state at a given structure shows against its single point, and is then listed as a doubt."}, "known_errors": ["This sort of step missed our check against measurements. Against 3 measured activation energies of hydrides' and HCl's sticking on Si(001) and Ge(001), with zero-point terms added and the lowest of our mechanisms for each, r²SCAN+rVV10 was off by 0.33 eV on average (98% of their mean size), and too low in each. On the same structures the error was 0.26 eV (77%) in HSE06-D3(BJ), 0.21 eV (62%) in rev-vdW-DF2, 0.19 eV (57%) in RPBE. An apparent activation energy of sticking is only a rough measure of the saddle's energy from the gas.", "In 94 random steps of this kind, a second search with two to four times the tries found a path more than 0.1 eV lower, or one with no barrier, in 6, where barriers averaged 1.0 eV. Six slower ones hadn't ended, and neither search can find a mechanism that wasn't among its routes.", "On our structures, mostly of non-metals, VASP's single points repeated 133 of r²SCAN+rVV10's barriers to 0.008 eV on average (1% of their mean size), and 159 reaction energies to 0.012 eV (1%). A finer k-mesh moved such values by under 0.01 eV on average (under 1%), and by 0.17 eV at most.", "Energies are electronic ones, extrapolated to no smearing, with no zero-point, thermal or entropy terms and no spin–orbit coupling. They hold for this slab and coverage, and the slab's size wasn't varied for this case."], "reacting_bonds": {"site_and_mechanism": "PHC(CH₃)₃ goes to the Ga atom and H to the As atom", "bonds_to_form": ["P103–Ga4", "H117–As13"], "bonds_to_break": ["P103–H117"]}, "outcome": "One saddle was found on the path.", "values": [{"quantity": "barrier", "definition": "The energy of the saddle less that of the path's start.", "eV": {"r²SCAN+rVV10": 1.37, "HSE06-D3(BJ)": 1.43, "rev-vdW-DF2": 1.35, "RPBE": 1.4, "ωB97M-V": 1.64}, "agreement": "The slab's 4 methods with dispersion span 0.29 eV, or 21% of r²SCAN+rVV10's value.", "zero_point_term_to_add_eV": {"r²SCAN+rVV10": -0.12}}, {"quantity": "saddle's energy from the gas", "definition": "The energy of the saddle less that of the reactants apart. It's negative where the saddle lies below the gas's level.", "eV": {"r²SCAN+rVV10": 0.43, "HSE06-D3(BJ)": 0.34, "rev-vdW-DF2": 0.59, "RPBE": 1.32, "ωB97M-V": 0.74}, "agreement": "The slab's 4 methods with dispersion agree on the sign, and span 0.40 eV, or 93% of r²SCAN+rVV10's value. RPBE, without dispersion, has the same sign as r²SCAN+rVV10."}, {"quantity": "reverse barrier", "definition": "The energy of the saddle less that of the path's end.", "eV": {"r²SCAN+rVV10": 0.86, "HSE06-D3(BJ)": 0.91, "rev-vdW-DF2": 0.78, "RPBE": 0.87, "ωB97M-V": 1.16}, "agreement": "The slab's 4 methods with dispersion span 0.38 eV, or 44% of r²SCAN+rVV10's value.", "zero_point_term_to_add_eV": {"r²SCAN+rVV10": -0.07}}, {"quantity": "adsorption energy", "definition": "The energy of the path's start less that of the reactants apart. It's negative where the gas binds, before it reacts. Only places near the reacting sites were searched.", "eV": {"r²SCAN+rVV10": -0.94, "HSE06-D3(BJ)": -1.09, "rev-vdW-DF2": -0.76, "RPBE": -0.08, "ωB97M-V": -0.9}, "agreement": "The slab's 4 methods with dispersion agree on the sign, and span 0.33 eV, or 35% of r²SCAN+rVV10's value. RPBE, without dispersion, has the same sign as r²SCAN+rVV10."}, {"quantity": "reaction energy", "definition": "The energy of the path's end less that of the reactants apart. It's negative where the step releases energy. The product is the minimum in which this path ends, and may not be the lowest.", "eV": {"r²SCAN+rVV10": -0.42, "HSE06-D3(BJ)": -0.57, "rev-vdW-DF2": -0.2, "RPBE": 0.45, "ωB97M-V": -0.42}, "agreement": "The slab's 4 methods with dispersion agree on the sign, and span 0.37 eV, or 88% of r²SCAN+rVV10's value. RPBE, without dispersion, has the opposite sign to r²SCAN+rVV10."}], "rate_constants": {"about": "log₁₀ of rates in s⁻¹ over one saddle at one site, by harmonic transition-state theory. Each takes its method's energies, and r²SCAN+rVV10's quantum vibrations of the atoms that the zero-point terms cover, with those under 50 cm⁻¹ raised to that. The spread is that of the methods with dispersion. It isn't the whole error, since tunnelling, other paths, anharmonic motion and the other atoms' entropy are left out. None is given where a barrier is too low for the theory, or from a molecule that the method binds by under 3kT. They haven't been checked against measurements, and aren't rates of growth or etching.", "tables": [{"of": "From the path's start over the saddle. The molecule can desorb instead, so this doesn't rank gases by how readily they react.", "rates": [{"celsius": 400, "log10_per_second": {"r²SCAN+rVV10": 3.3, "HSE06-D3(BJ)": 2.9, "rev-vdW-DF2": 3.5, "RPBE": null, "ωB97M-V": 1.4}, "spread_in_decades": 2.1}, {"celsius": 550, "log10_per_second": {"r²SCAN+rVV10": 5.1, "HSE06-D3(BJ)": 4.8, "rev-vdW-DF2": 5.3, "RPBE": null, "ωB97M-V": 3.5}, "spread_in_decades": 1.8}, {"celsius": 700, "log10_per_second": {"r²SCAN+rVV10": 6.3, "HSE06-D3(BJ)": 6.0, "rev-vdW-DF2": 6.5, "RPBE": null, "ωB97M-V": 5.0}, "spread_in_decades": 1.5}]}, {"of": "Backwards from the path's end over the saddle.", "rates": [{"celsius": 400, "log10_per_second": {"r²SCAN+rVV10": 6.9, "HSE06-D3(BJ)": 6.5, "rev-vdW-DF2": 7.4, "RPBE": 6.8, "ωB97M-V": 4.6}, "spread_in_decades": 2.8}, {"celsius": 550, "log10_per_second": {"r²SCAN+rVV10": 8.0, "HSE06-D3(BJ)": 7.7, "rev-vdW-DF2": 8.5, "RPBE": 8.0, "ωB97M-V": 6.1}, "spread_in_decades": 2.4}, {"celsius": 700, "log10_per_second": {"r²SCAN+rVV10": 8.8, "HSE06-D3(BJ)": 8.5, "rev-vdW-DF2": 9.2, "RPBE": 8.7, "ωB97M-V": 7.2}, "spread_in_decades": 2.0}]}]}, "states": {"about": "All of these are r²SCAN+rVV10's, unless a key names another method. An atom's number is its place in the cell, and a bonded neighbour is any atom within about 1.3 times the sum of the covalent radii, which at a saddle can be a mere contact. Energies count from the surface before the step, with any arriving gas far away. An imaginary wavenumber is from DFT's curvature along a direction that the optimiser's model gave, so its size is a lower limit. Stiff vibrations are the harmonic ones above 1300 cm⁻¹, of the atoms around the reacting bonds alone. A slab's gap and edges are those of the whole thin slab at its k-points, surface states and underside included, so they aren't the material's own. Those points omit Γ, so they can overstate even the slab's gap, and serve only to compare states. Where a molecule has no bound empty level, its LUMO is a state of its box. The dipole is the whole cell's, and is positive where its positive end is on top.", "in_order": [{"state": "the surface before the step", "is": "a minimum", "bonded_neighbours_Å": {"Ga4": "As13 2.40, As17 2.40, As14 2.49", "As13": "Ga4 2.40, Ga3 2.40, Ga25 2.50"}, "bader_charges_e": {"Ga4": 0.63, "As13": -0.56}, "gap_eV": {"r²SCAN+rVV10": 1.33, "HSE06-D3(BJ)": 1.68}, "band_edges_from_the_vacuum_eV": {"r²SCAN+rVV10": {"highest_filled": -4.57, "lowest_empty": -3.23}, "HSE06-D3(BJ)": {"highest_filled": -4.68, "lowest_empty": -2.99}}, "dipole_e_Å": 0.04}, {"state": "the arriving gas", "is": "a molecule of PC₄H₁₁", "lengths_Å": {"P103–H117": 1.42}, "stiff_vibrations_per_cm": [2367, 2375], "bonded_neighbours_Å": {"P103": "H118 1.42, H117 1.42, C104 1.88", "H117": "P103 1.42"}, "bader_charges_e": {"P103": 1.44, "H117": -0.53}, "homo_lumo_gap_eV": {"r²SCAN+rVV10": 5.8, "HSE06-D3(BJ)": 6.06}}, {"state": "the path's start", "is": "a minimum", "energy_eV": -0.94, "lengths_Å": {"P103–Ga4": 2.48, "H117–As13": 3.7, "P103–H117": 1.41}, "stiff_vibrations_per_cm": [2409, 2428], "bonded_neighbours_Å": {"Ga4": "As17 2.43, As13 2.43, As14 2.52, P103 2.48", "As13": "Ga3 2.39, Ga4 2.43, Ga25 2.47", "P103": "H117 1.41, H118 1.41, C104 1.86, Ga4 2.48", "H117": "P103 1.41"}, "bader_charges_e": {"Ga4": 0.68, "As13": -0.59, "P103": 1.51, "H117": -0.51, "sum over the atoms from the gas": 0.14}, "gap_eV": {"r²SCAN+rVV10": 1.33, "HSE06-D3(BJ)": 1.69}, "dipole_e_Å": 0.79}, {"state": "the saddle", "is": "a saddle", "energy_eV": 0.43, "lengths_Å": {"P103–Ga4": 2.38, "H117–As13": 1.71, "P103–H117": 1.9}, "angles_deg": {"H117–P103–Ga4": 76, "P103–H117–As13": 122}, "imaginary_wavenumber_per_cm": 792, "stiff_vibrations_per_cm": [2340], "bonded_neighbours_Å": {"Ga4": "P103 2.38, As17 2.42, As13 2.46, As14 2.51", "As13": "H117 1.71, Ga3 2.39, Ga4 2.46, Ga25 2.47", "P103": "H118 1.42, C104 1.87, Ga4 2.38", "H117": "As13 1.71"}, "bader_charges_e": {"Ga4": 0.71, "As13": -0.55, "P103": 0.71, "H117": 0.02, "sum over the atoms from the gas": -0.16}, "gap_eV": {"r²SCAN+rVV10": 1.33, "HSE06-D3(BJ)": 1.7}, "dipole_e_Å": 0.33}, {"state": "the path's end", "is": "a minimum", "energy_eV": -0.42, "lengths_Å": {"P103–Ga4": 2.34, "H117–As13": 1.51, "P103–H117": 3.97}, "stiff_vibrations_per_cm": [2154, 2346], "bonded_neighbours_Å": {"Ga4": "P103 2.34, As17 2.45, As13 2.49, As14 2.50", "As13": "H117 1.51, Ga3 2.40, Ga25 2.46, Ga4 2.49", "P103": "H118 1.42, C104 1.89, Ga4 2.34", "H117": "As13 1.51"}, "bader_charges_e": {"Ga4": 0.75, "As13": -0.32, "P103": 0.62, "H117": -0.17, "sum over the atoms from the gas": -0.46}, "gap_eV": {"r²SCAN+rVV10": 1.33, "HSE06-D3(BJ)": 1.69}, "dipole_e_Å": 0.02}]}, "structures": {"about": "Positions in Å of the reacting groups and the atoms that hold them, with the vacuum along +z. The slab is periodic in its plane, so two bonded atoms may be printed a cell apart. The minima and saddles are r²SCAN+rVV10's.", "the path's start": "Ga3 12.58 2.15 17.42; Ga4 9.37 4.00 17.70; As13 10.23 1.75 17.40; As14 6.89 4.00 17.28; As17 10.23 6.25 17.40; Ga25 10.37 1.98 14.94; P103 8.99 3.91 20.15; C104 10.34 4.15 21.40; C105 9.86 3.72 22.79; H106 10.66 3.89 23.51; H107 8.99 4.30 23.10; H108 9.60 2.66 22.81; C109 11.54 3.30 20.95; H110 12.34 3.41 21.68; H111 11.28 2.24 20.87; H112 11.92 3.64 19.98; C113 10.72 5.63 21.40; H114 11.54 5.79 22.10; H115 11.04 5.96 20.41; H116 9.88 6.26 21.71; H117 8.45 2.65 20.51; H118 7.96 4.73 20.66", "the saddle": "Ga3 12.71 2.16 17.44; Ga4 9.33 4.12 17.93; As13 10.33 1.97 17.25; As14 6.91 4.03 17.27; As17 10.25 6.31 17.48; Ga25 10.34 1.93 14.79; P103 9.11 2.96 20.00; C104 10.38 3.39 21.30; C105 10.16 2.51 22.52; H106 10.91 2.74 23.28; H107 9.18 2.68 22.96; H108 10.25 1.45 22.27; C109 11.77 3.12 20.71; H110 12.54 3.34 21.45; H111 11.88 2.08 20.40; H112 11.96 3.76 19.84; C113 10.26 4.87 21.68; H114 11.02 5.12 22.43; H115 10.42 5.52 20.81; H116 9.28 5.09 22.10; H117 9.64 1.61 18.77; H118 7.91 3.27 20.70", "the path's end": "Ga3 12.79 2.12 17.47; Ga4 9.22 4.15 18.19; As13 10.40 2.16 17.24; As14 6.89 4.01 17.27; As17 10.23 6.25 17.43; Ga25 10.36 1.98 14.79; P103 8.81 3.59 20.42; C104 10.30 4.21 21.41; C105 10.10 3.74 22.85; H106 10.95 4.07 23.47; H107 9.19 4.17 23.28; H108 10.03 2.65 22.91; C109 11.55 3.55 20.83; H110 12.42 3.77 21.46; H111 11.45 2.46 20.77; H112 11.77 3.92 19.82; C113 10.45 5.73 21.37; H114 11.33 6.03 21.95; H115 10.57 6.10 20.35; H116 9.58 6.22 21.81; H117 9.95 0.84 17.80; H118 7.95 4.70 20.65"}, "run_times": ["relaxations with the learned potential PET-MAD and D3(BJ) (102 atoms): 23 s on 8 vCPUs (AMD EPYC).", "search for the step's paths with the learned potential PET-MAD and D3(BJ) (118 atoms): 5,081 s on 16 vCPUs (AMD EPYC).", "r²SCAN+rVV10 relaxation in our DFT code, with the learned potential PET-MAD choosing the steps, 3 runs (102 to 118 atoms): 148 to 419 s each on 16 vCPUs (AMD EPYC, Intel Xeon).", "r²SCAN+rVV10 single point in our DFT code, with a search for lower electronic states, 6 runs (102 to 118 atoms): 235 to 769 s each on 16 vCPUs (AMD EPYC, Intel Xeon).", "r²SCAN+rVV10 relaxation of a molecule in our DFT code, with the learned potential PET-MAD choosing the steps (16 atoms): 19 s on 8 vCPUs (AMD EPYC).", "r²SCAN+rVV10 single point of a molecule in our DFT code, with a search for lower electronic states (16 atoms): 26 s on 8 vCPUs (AMD EPYC).", "r²SCAN+rVV10 search for saddles and their ends in our DFT code, with the learned potential PET-MAD choosing the steps (118 atoms): 6,467 s on 16 vCPUs (Intel Xeon).", "rev-vdW-DF2 single point of a molecule in our DFT code, with a search for lower electronic states (16 atoms): 16 s on 8 vCPUs (AMD EPYC).", "RPBE single point of a molecule in our DFT code, with a search for lower electronic states (16 atoms): 11 s on 8 vCPUs (AMD EPYC).", "HSE06-D3(BJ) single point of a molecule in our DFT code, with a search for lower electronic states (16 atoms): 23 s on 8 vCPUs (AMD EPYC).", "ωB97M-V single point of a molecule in our DFT code, with a search for lower electronic states (16 atoms): 53 s on 8 vCPUs (AMD EPYC).", "rev-vdW-DF2 single point in our DFT code, with a search for lower electronic states (102 atoms): 386 s on 16 vCPUs (Intel Xeon).", "RPBE single point in our DFT code, with a search for lower electronic states (102 atoms): 469 s on 16 vCPUs (AMD EPYC 9755).", "HSE06-D3(BJ) single point in our DFT code, with a search for lower electronic states (102 atoms): 1,688 s on 32 vCPUs (AMD EPYC 9755).", "ωB97M-V single point in our DFT code, with a search for lower electronic states (102 atoms): 7,367 s on 32 vCPUs (AMD EPYC 9755).", "rev-vdW-DF2 single points on 3 structures in our DFT code, with a search for lower electronic states (118 atoms): 991 s on 16 vCPUs (Intel Xeon).", "RPBE single points on 3 structures in our DFT code, with a search for lower electronic states (118 atoms): 545 s on 16 vCPUs (AMD EPYC).", "HSE06-D3(BJ) single points on 3 structures in our DFT code, with a search for lower electronic states (118 atoms): 119 s on one H100.", "ωB97M-V single points on 3 structures in our DFT code, with a search for lower electronic states (118 atoms): 380 s on one H100.", "r²SCAN+rVV10 force constants by finite differences in our DFT code, 4 runs (102 to 118 atoms): 2,352 to 5,754 s each on 16 vCPUs (AMD EPYC, AMD EPYC 9755, Intel Xeon).", "r²SCAN+rVV10 force constants by finite differences in our DFT code (16 atoms): 73 s on 8 vCPUs (AMD EPYC)."]}